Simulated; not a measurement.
{"material": "amorphous Al₆₃Hf₃₇ oxide", "family": "optical oxide films and glasses", "design": {"base": "Al", "second": "Hf", "second_percent": 37, "third": null, "third_percent": 0, "fourth": null, "fourth_percent": 0}, "nominal_atomic_percent": {"Al": 23.46, "Hf": 13.78, "O": 62.76}, "method": "One cell of this glass, which learned potentials quenched from the melt and DFT then relaxed. One cell's values scatter about the glass's. Springs kept the hot anions from pairing. So fast a quench leaves more disorder than a real glass has, and the composition may really crystallise or unmix. VASP then calculated the cells in r²SCAN+rVV10 at one k-point, without spin. A cell counts as relaxed if no force is over 0.15 eV/Å. A learned potential proposes how the ions follow a strain or a field, and directions in which it slides are pinned. That can leave one cell's modulus a fifth too high. The moduli are Voigt's averages, an upper bound. Neighbours are counted within 1.32 times the cation's usual distance to its three nearest anions, and their means are over the cations. The mean bond length averages each kind of bond's median. The formation energy is from the elements' crystals and molecules, whose runs had their own cutoff and k-meshes, with no correction. The electrons' responses are plain r²SCAN's. The spectrum is of independent electrons on a finer mesh, with the empty bands raised by HSE06's shift. Tauc's line is fitted where α is 30,000 to 200,000 per cm, and no gap is given where it ends well below the cells' lowest transitions. The index is at 633 nm, from ε∞ in a finite field, with that spectrum's dispersion.", "check_against_measurements": {"summary": "Against measurements on dense films and bulk glasses of oxides and oxynitrides, this method's mean error, and its root-mean-square error in a change, were: density 1% low and 5% (45 cases); Young's modulus 18% low and 21% (29 cases); index 1% high and 3% (34 cases); dielectric constant κ 3% low and 37% (76 cases); Tauc gap 13% low and 23% (31 cases, and 1 with no value). Over amorphous materials of all sorts, they were 1% high and 2% for 50 bond lengths, and 1% high and 13% for 53 coordination numbers. No formation energy or thermal conductivity was compared.", "properties": {"density": {"bar": "met", "least_change_taken_as_resolved": "12%"}, "Young's modulus": {"bar": "missed, with an error in a change of 21% (23% among films), against a bar of 11% and 64% for predicting no change", "least_change_taken_as_resolved": "26%"}, "refractive index": {"bar": "missed, with an error in a change of 4.1% among films, against a bar of 3.5% and 19% for predicting no change", "least_change_taken_as_resolved": "7%"}, "dielectric constant κ": {"bar": "missed, with an error in a change of 37% (45% among films), against a bar of 15% and 90% for predicting no change", "least_change_taken_as_resolved": "57%"}, "Tauc gap": {"bar": "missed, with an error in a change of 23%, against a bar of 9% and 39% for predicting no change", "least_change_taken_as_resolved": "26%"}, "mean bond length": {"bar": "missed, with an error in a change of 2.7% among films, against a bar of 2% and 22% for predicting no change", "least_change_taken_as_resolved": "4%"}, "mean coordination number": {"bar": "missed, with an error in a change of 13% (15% among films), against a bar of 10% and 69% for predicting no change", "least_change_taken_as_resolved": "17%"}}}, "atoms_in_the_cell": {"Al": 24, "Hf": 14, "O": 64}, "density_g_per_cm3": 6.163, "youngs_modulus_gpa": 169.81, "mean_coordination": 5.342, "mean_bond_length_angstrom": 1.939, "formation_energy_ev_per_atom": -3.428, "bulk_modulus_gpa": 133.075, "shear_modulus_gpa": 65.955, "failures": [], "structure_from_the_learned_potential": {"cubic_cell_side_angstrom": 10.409, "positions_angstrom": {"Al": [[5.251, 2.277, 0.708], [4.665, 4.708, 4.516], [2.4, 9.775, 10.15], [3.958, 1.53, 6.109], [6.381, 0.723, 5.273], [2.262, 3.918, 2.197], [1.507, 1.2, 4.079], [5.718, 10.191, 2.423], [5.981, 6.953, 2.592], [4.946, 0.973, 8.473], [7.574, 2.918, 9.631], [0.094, 8.048, 9.479], [8.765, 8.142, 3.805], [0.797, 6.397, 3.567], [0.36, 4.056, 4.837], [9.73, 2.862, 1.309], [3.099, 7.254, 8.883], [5.037, 8.944, 7.161], [6.463, 7.853, 5.245], [9.943, 0.643, 9.655], [8.134, 5.842, 0.354], [7.179, 4.108, 2.666], [3.999, 5.083, 0.346], [4.101, 2.243, 3.452]], "Hf": [[8.735, 1.366, 3.674], [9.959, 2.326, 6.832], [3.301, 7.47, 5.191], [1.886, 9.834, 6.847], [3.268, 7.618, 1.615], [6.174, 5.905, 8.333], [8.829, 9.395, 6.765], [3.099, 4.116, 7.12], [7.036, 3.472, 6.367], [0.573, 5.142, 9.994], [2.225, 2.269, 9.699], [0.256, 9.697, 2.045], [9.437, 5.991, 6.752], [7.375, 9.214, 9.819]], "O": [[8.027, 1.657, 5.584], [7.102, 7.218, 9.859], [10.047, 4.936, 8.26], [6.735, 9.919, 1.027], [4.714, 0.957, 4.562], [5.763, 1.673, 6.743], [6.553, 3.228, 1.309], [9.329, 9.796, 3.753], [1.444, 6.839, 9.129], [10.341, 0.204, 6.468], [4.192, 5.851, 9.121], [3.624, 8.397, 10.1], [6.386, 3.917, 4.327], [3.931, 10.396, 7.169], [3.431, 5.572, 5.707], [0.083, 2.16, 4.634], [9.534, 9.396, 0.054], [8.217, 2.801, 7.91], [0.97, 4.634, 3.23], [8.7, 3.225, 2.829], [4.834, 6.29, 1.341], [9.174, 4.018, 5.738], [2.274, 1.02, 5.652], [6.901, 0.556, 3.532], [2.369, 2.3, 3.049], [5.838, 9.739, 8.589], [7.547, 5.412, 6.926], [8.901, 1.947, 10.382], [4.824, 8.699, 5.312], [6.021, 1.944, 9.552], [3.841, 3.324, 0.358], [7.333, 5.807, 2.052], [2.113, 4.175, 8.907], [1.579, 8.591, 0.95], [1.105, 3.298, 0.811], [0.527, 1.785, 8.533], [9.307, 4.458, 0.621], [4.745, 1.256, 2.036], [1.293, 9.367, 8.746], [4.778, 8.624, 2.44], [4.025, 4.074, 2.937], [7.163, 4.698, 9.635], [8.488, 7.614, 5.487], [9.535, 7.85, 7.876], [1.262, 3.587, 6.344], [3.585, 0.699, 9.799], [3.515, 2.284, 7.868], [5.343, 4.343, 7.252], [3.905, 3.177, 5.313], [1.169, 0.628, 0.252], [2.428, 7.051, 3.385], [2.405, 5.54, 1.05], [1.682, 10.089, 3.256], [0.345, 5.922, 5.201], [6.1, 7.472, 7.048], [10.094, 7.537, 2.855], [9.694, 6.75, 0.01], [5.341, 6.403, 4.222], [1.597, 8.417, 5.604], [7.057, 8.091, 3.48], [8.567, 10.392, 8.467], [3.454, 7.961, 7.344], [10.06, 1.245, 2.15], [6.963, 9.606, 5.967]]}}, "structure_relaxed_by_dft": {"cubic_cell_side_angstrom": 10.396, "positions_angstrom": {"Al": [[5.256, 2.268, 0.715], [4.657, 4.707, 4.523], [2.396, 9.757, 10.141], [3.95, 1.532, 6.112], [6.376, 0.73, 5.275], [2.264, 3.911, 2.197], [1.506, 1.195, 4.074], [5.703, 10.176, 2.439], [5.972, 6.951, 2.58], [4.944, 0.97, 8.463], [7.575, 2.915, 9.631], [0.088, 8.033, 9.455], [8.748, 8.128, 3.797], [0.79, 6.388, 3.549], [0.358, 4.051, 4.825], [9.723, 2.853, 1.312], [3.089, 7.24, 8.856], [5.025, 8.934, 7.146], [6.442, 7.846, 5.23], [9.936, 0.634, 9.636], [8.122, 5.835, 0.35], [7.177, 4.105, 2.669], [4.004, 5.07, 0.338], [4.101, 2.252, 3.464]], "Hf": [[8.727, 1.369, 3.677], [9.954, 2.341, 6.834], [3.29, 7.462, 5.177], [1.877, 9.828, 6.841], [3.259, 7.595, 1.604], [6.166, 5.905, 8.326], [8.82, 9.389, 6.737], [3.104, 4.12, 7.126], [7.03, 3.471, 6.369], [0.571, 5.126, 9.977], [2.229, 2.254, 9.696], [0.249, 9.679, 2.047], [9.425, 5.986, 6.738], [7.363, 9.212, 9.812]], "O": [[8.018, 1.657, 5.589], [7.1, 7.214, 9.839], [10.04, 4.909, 8.232], [6.72, 9.915, 1.037], [4.712, 0.956, 4.565], [5.757, 1.672, 6.745], [6.558, 3.22, 1.312], [9.317, 9.782, 3.769], [1.436, 6.827, 9.114], [10.333, 0.215, 6.464], [4.178, 5.835, 9.096], [3.614, 8.375, 10.077], [6.38, 3.918, 4.328], [3.921, 10.383, 7.169], [3.413, 5.561, 5.693], [0.085, 2.156, 4.634], [9.521, 9.377, 0.056], [8.209, 2.802, 7.911], [0.968, 4.626, 3.218], [8.702, 3.23, 2.832], [4.842, 6.277, 1.327], [9.156, 4.018, 5.723], [2.273, 1.023, 5.646], [6.896, 0.561, 3.533], [2.37, 2.295, 3.047], [5.836, 9.722, 8.572], [7.54, 5.403, 6.937], [8.897, 1.932, 10.372], [4.807, 8.701, 5.297], [6.019, 1.941, 9.543], [3.842, 3.312, 0.363], [7.33, 5.803, 2.054], [2.11, 4.162, 8.903], [1.578, 8.577, 0.949], [1.104, 3.293, 0.817], [0.536, 1.774, 8.524], [9.288, 4.44, 0.605], [4.74, 1.258, 2.044], [1.277, 9.362, 8.742], [4.76, 8.611, 2.438], [4.013, 4.084, 2.941], [7.143, 4.691, 9.627], [8.454, 7.589, 5.473], [9.534, 7.839, 7.847], [1.269, 3.589, 6.33], [3.59, 0.687, 9.791], [3.513, 2.28, 7.862], [5.331, 4.345, 7.235], [3.912, 3.172, 5.305], [1.171, 0.627, 0.257], [2.418, 7.036, 3.372], [2.409, 5.534, 1.038], [1.685, 10.073, 3.247], [0.341, 5.92, 5.185], [6.076, 7.459, 7.03], [10.075, 7.532, 2.84], [9.676, 6.736, 0.0], [5.335, 6.403, 4.221], [1.584, 8.423, 5.58], [7.041, 8.098, 3.463], [8.563, 10.367, 8.448], [3.433, 7.955, 7.32], [10.046, 1.24, 2.151], [6.949, 9.594, 5.963]]}}, "run_times": ["melt and quench on the learned potential PET-MAD-S 1.6 (with VASP's single points, to correct its pressure), 3 runs (102 atoms): 5,782 to 7,829 s each on 4 vCPUs (AMD EPYC).", "r²SCAN+rVV10 relaxation in VASP, 6 runs (102 atoms): 198 to 1,092 s each on 16 vCPUs (AMD EPYC, Intel Xeon).", "r²SCAN response to a field in VASP, 4 runs (102 atoms): 1,119 to 1,566 s each on 16 vCPUs (AMD EPYC, Intel Xeon).", "r²SCAN+rVV10 force constants in VASP, 4 runs (102 atoms): 394 to 479 s each on 16 vCPUs (AMD EPYC, Intel Xeon).", "r²SCAN+rVV10 elastic constants in VASP, 6 runs (102 atoms): 579 to 1,401 s each on 16 vCPUs (Intel Xeon).", "HSE06 levels in VASP, 4 runs (102 atoms): 125 to 229 s each on 16 vCPUs (AMD EPYC).", "r²SCAN optical spectrum in VASP, 4 runs (102 atoms): 410 to 912 s each on 16 vCPUs (AMD EPYC, Intel Xeon).", "melt and quench on the learned potential PET-MAD-S 1.6, 3 runs (102 atoms): 8,857 to 9,044 s each on 4 vCPUs (AMD EPYC)."]}